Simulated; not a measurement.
{"formula": "V2IrSi2", "space_group": "P4/mbm", "property": "orbital make-up of the electronic states", "method": {"name": "r²SCAN, with Löwdin's projections of the states", "program": "our DFT code", "known_error": "In our tests on 61 crystals, our DFT code and VASP agreed within 0.05 eV on a centre and 1 point on a share nine times in ten, but another choice of orbitals often changes a share by 10 to 60% of itself, and typically moves a centre by 0.1 eV, or by 0.3 for an early metal's d and 0.7 for a metal's p."}, "notes": ["Our DFT code projects the states on free atoms' orbitals, made orthogonal by Löwdin's method, and our own script averages over energy, so counts and shares are approximate.", "A shell's centre is the mean energy of the middle 80% of its filled states, over all its element's atoms, and its marks are the means around their 10% and 90% points. Its count includes its share of the bonds, so a formally empty shell has one too.", "Energies are from the Fermi level, and states are counted down to −12 eV, or −17 for V 3d and Si 3p. A shell may have gaps between its marks, so its centre is a mean and needn't be a level. Weight in a distant band can pull a mark far out, and the centre too.", "Densities of states are of both spins, and are converged to about 5%, except beside narrow peaks and in dips. Those at the Fermi level are averaged over about 0.1 eV, so beside a steep edge they take in its tail.", "The rest of the states lies in shells that aren't named, such as most elements' outer s, or in no orbital, as between the atoms. Most metals' empty p shells aren't projected on, so their neighbours' counts and shares take in part of that weight.", "These states are calculated without spin–orbit coupling, which would split Ir 5d.", "The remaining notes are on the crystal's structure and ground state.", "r²SCAN can give a metal moments that are too large, or that the real one lacks, and can choose the wrong order."], "values": {"filled_shells": {"V 3d": {"electrons_per_atom": 4.0, "centre_eV": -2.0, "lower_mark_eV": -5.1, "upper_mark_eV": -0.5}, "Ir 5d": {"electrons_per_atom": 8.1, "centre_eV": -3.83, "lower_mark_eV": -6.5, "upper_mark_eV": -1.5}, "Si 3p": {"electrons_per_atom": 3.0, "centre_eV": -4.57, "lower_mark_eV": -8.2, "upper_mark_eV": -1.9}}, "states_at_the_fermi_level_per_eV_per_atom": 0.38, "mean_states_per_eV_per_atom_in_ranges_from_the_fermi_level": {"−1.5 to 0 eV": 0.69, "−0.3 to 0 eV": 0.42, "0 to 0.3 eV": 0.71, "0 to 1.5 eV": 0.76}, "shares_at_the_fermi_level_percent": {"V 3d": 77, "Ir 5d": 9, "Si 3p": 5, "the rest": 9}, "states_at_the_fermi_level_per_eV_per_atom_of_its_element": {"V 3d": 0.72, "Ir 5d": 0.18, "Si 3p": 0.049}}, "structure": {"cell": {"a": 6.027, "c": 3.798}, "sites": [["V", "4g", 0.1629, 0.6629, 0], ["Ir", "2b", 0, 0, 0.5], ["Si", "4h", 0.3624, 0.8624, 0.5]], "relaxed_in": "r²SCAN", "starting_structure": "a calculated one from the Alexandria database"}, "ground_state": {"method": "r²SCAN", "program": "our DFT code", "energy_above_hull_meV_per_atom": 76, "magnetic_order": "antiferromagnetic"}, "notes_on_the_results": {"notes": ["Within 1.5 eV of the Fermi level the density of states, per eV and atom and averaged over about 0.1 eV, is highest (1.19) at −0.95 eV. It stays above half of that from −1.43 to −0.58 eV. Within 1.5 eV of the Fermi level it is lowest (0.28) at −0.40 eV."]}, "run_times": {"this_property": ["Our DFT code, r²SCAN single point with density of states (10 atoms, 324 k-points, 2,057-point k-mesh for the density of states, spin-polarised): 33 s on 16 vCPUs (AMD EPYC)."]}}